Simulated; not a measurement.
{"formula": "Ba2GaNbO6", "space_group": "Fm-3m", "property": "point defect", "of": {"defect": "Nb on Ga's site"}, "method": {"name": "HSE06 supercell at one k-point, with the atoms held where r²SCAN left them after a search in PBEsol, and corrected for its size", "program": "VASP 6.6.1, with our DFT code for the band gap and the permittivities, and pydefect 0.10.1 for the correction"}, "notes": ["Each charge's spin was chosen at a k-point that splits degenerate levels, and in PBEsol unless another came close there, so a higher one may be the true one. Only the nearest neighbours are listed, so longer bonds may be left out.", "The remaining notes are on the crystal's structure and ground state.", "In a wide-gap oxide of Ti, V, Nb, Ta, Mo or W, the gap in r²SCAN is typically 0 to 15% below the measured edge of absorption, by our tests."], "caution": "Some of these results are doubtful; see the notes after them.", "structure": {"cell": {"a": 8.064}, "sites": [["Ba", "8c", 0.25, 0.25, 0.25], ["Ga", "4a", 0, 0, 0], ["Nb", "4b", 0.5, 0.5, 0.5], ["O", "24e", 0.2516, 0, 0]], "relaxed_in": "r²SCAN", "starting_structure": "a calculated one from the Alexandria database"}, "values": {"host_band_gap_eV": 4.81, "stable_charges": null, "transition_levels": [{"charges": "+2/+1", "above_valence_band_eV": 3.69, "below_conduction_band_eV": 1.12}, {"charges": "+1/0", "above_valence_band_eV": 3.9, "below_conduction_band_eV": 0.91}, {"charges": "0/-1", "above_valence_band_eV": 3.98, "below_conduction_band_eV": 0.83}, {"charges": "-1/-3", "above_valence_band_eV": null, "below_conduction_band_eV": null}]}, "ground_state": {"method": "r²SCAN", "program": "our DFT code", "energy_above_hull_meV_per_atom": 0, "magnetic_order": "none"}, "notes_on_the_results": {"notes": ["Charges from +2 to −4 were calculated, in a supercell of 60 atoms whose images lie 9.9 Å apart. There, at one mean-value k-point, away from Γ, VASP relaxed 24 defect structures with PBEsol, and then, with r²SCAN, the best at each charge that the defect held. A relaxation stops, often at its first step in the second functional, once it is predicted to gain under 4 meV more in the first or 8 meV in the second, and that gain is counted. One that runs out of steps may have up to 50 meV left. The size correction (after Kumagai and Oba) uses a static permittivity of 33.", "VASP then ran HSE06 on seven of the defect's structures and on the perfect cell, with the atoms held. Those are the states that were stable in r²SCAN or might become so, with any other spin that lay lowest in PBEsol but that neither of the two could hold, and the hybrid hasn't tested any other charge. The valence-band top is the perfect cell's highest level, moved by r²SCAN's step from its k-point to the true top, and the gap of 4.8 eV is HSE06's by our DFT code.", "The study in r²SCAN has these doubts. At a charge of −3, but for the move of the conduction-band bottom to HSE06's, electrons are bound hardly more deeply than in the perfect crystal, if at all, and may lie on the host. So that charge isn't counted. Whether a charge more negative than −1 is stable isn't known, since that turns on an energy that this method can't give. The hybrid ran only on its structures, so a level beside a charge of −3 isn't settled here either.", "A carrier is widely spread in the hybrid. In so small a cell its exchange with itself and the size correction then make its level too deep, so that isn't settled.", "A charge of −4 isn't counted, since its last carriers may belong to the host, and stay near the defect only in so small a cell. But it may be a real state of the defect.", "As the Fermi level rises through the gap, the defect's charge seems to go from +2 to +1, then 0, then −1, then −3, then −4. (+2/+1) lies 3.69 eV above the valence-band top and 1.12 eV below the conduction-band bottom. (+1/0) lies 3.90 eV above the valence-band top and 0.91 eV below the conduction-band bottom. (0/−1) lies 3.98 eV above the valence-band top and 0.83 eV below the conduction-band bottom. (−1/−3) isn't settled, and came out 4.40 eV above the valence-band top and 0.41 eV below the conduction-band bottom. It takes more than one electron at once, but there the charge −2 lies 0.06 eV higher, so near that a negative U isn't shown. (−3/−4) isn't settled, and came out 4.77 eV above the valence-band top and 0.04 eV below the conduction-band bottom.", "Counting from the valence-band top, the study from r²SCAN's energies, in the same gap, has (+2/+1) at 3.77 eV; (+1/0) at 3.84 eV; (0/−1) at 3.88 eV; (−1/−3) at 4.37 eV; (−3/−4) at 4.50 eV. Not all of that study's levels are settled.", "At a charge of +2, it has 6 O at 2.01 Å, where Ga had 6 O at 2.03 Å. At a charge of +1, with one unpaired electron and 65% of the atoms' spin on one Nb, it has 6 O at 2.00 to 2.05 Å, where Ga had 6 O at 2.03 Å. At a charge of 0, with two unpaired electrons and 54% of the atoms' spin on one Nb, it has 6 O at 2.05 to 2.07 Å, where Ga had 6 O at 2.03 Å. At a charge of −1, with three unpaired electrons and 46% of the atoms' spin on one Nb, it has 6 O at 2.07 Å, where Ga had 6 O at 2.03 Å. At a charge of −3, with one unpaired electron and 55% of the atoms' spin on three Nb, it has 6 O at 2.06 Å, where Ga had 6 O at 2.03 Å.", "At a charge of −3, HSE06 leaves a force of 1.1 eV/Å, net of any in the perfect cell, on an atom, so that state might gain up to some tenths of an eV by relaxing. At a charge of −3 a carrier has a wide orbital, which in so small a cell gains up to 0.17 eV too much by exchange with itself, so it may be bound that much less.", "Where Nb has a partly filled d or f shell, its levels are less sure, since its structures and spins come from semilocal functionals, and a hybrid too can misplace such a shell. That near the conduction-band bottom, and at so high a charge, (−3/−4) may not lie in the gap at all, given the error of the correction for the cell's size.", "The charges +1 and 0 are stable by 0.10 eV at most, which is within this method's error, so they may not all be stable. In such a compound of Nb, HSE06's gap may be too wide as well as too narrow, and the levels' depths err with it."], "on_the_method": {"known_error": "This sort of defect wasn't checked systematically, but donors' levels deeper than 0.1 eV were 0.3 eV from measured ones on average, and anion vacancies' 0.5 eV."}}, "run_times": {"this_property": ["Our DFT code, r²SCAN single point (10 atoms, 4×4×4 k-mesh): 5 s on 4 vCPUs (Intel Xeon).", "Our DFT code, HSE06 single point with band energies (10 atoms, 4×4×4 k-mesh, bands at 1 k-point): 11 s on 16 vCPUs (AMD EPYC).", "Our DFT code, r²SCAN single point with band energies (10 atoms, 5×5×5 k-mesh, bands at 4 k-points): 5 s on 4 vCPUs (Intel Xeon).", "Our DFT code, r²SCAN DFPT Γ-point phonons, permittivity and Born charges with their ground state (10 atoms, 4×4×4 k-mesh, further k-points of its own for the field's response): 54 s on 4 vCPUs (Intel Xeon).", "pydefect, finite-size charge corrections, 31 runs: 2 to 3 s each on 4 vCPUs, summing to 76 s.", "Its runs, timed or not, include those on the perfect crystal, and the semilocal search for the defect's structures."]}}